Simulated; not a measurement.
{"formula": "BaPdZn", "space_group": "P6_3/mmc", "property": "Bader charges", "method": {"name": "r²SCAN, with Bader's analysis of the density", "program": "our DFT code", "known_error": "In our tests on over 100 crystals, our DFT code's and VASP's mean charges of an element differed by 0.01 e in the median, and by about 0.3 e at most, in perchlorates, where our DFT code's match a calculation with all the electrons."}, "notes": ["A Bader charge is not an oxidation state: in a salt it's usually smaller, and in an alloy it also counts how the atoms share the space.", "Our own script averages the atoms' charges, and gives any maximum of the density on a bond between two like atoms of a non-metal or metalloid to those atoms.", "Electrons between the atoms, as in an electride, count as an atom's unless the density has a maximum there."], "structure": {"cell": {"a": 4.467, "c": 9.248}, "sites": [["Ba", "2a", 0, 0, 0], ["Pd", "2c", "1/3", "2/3", 0.25], ["Zn", "2d", "1/3", "2/3", 0.75]], "relaxed_in": "r²SCAN", "starting_structure": "a calculated one from the Open Quantum Materials Database"}, "values": {"mean_charges_e": {"Ba": 1.23, "Pd": -1.09, "Zn": -0.14}, "mean_basin_volumes_Å3": {"Ba": 28.2, "Pd": 30.1, "Zn": 21.7}}, "ground_state": {"method": "r²SCAN", "program": "our DFT code", "energy_above_hull_meV_per_atom": 0, "magnetic_order": "none"}, "run_times": {"this_property": ["Our DFT code, r²SCAN single point with Bader charges (6 atoms, 726 k-points): 13 s on 4 vCPUs (AMD EPYC)."]}}